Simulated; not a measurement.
{"formula": "Hf3Ti2Sn", "space_group": "Cmmm", "property": "electric field gradients and quadrupole couplings", "method": {"name": "r²SCAN", "program": "dft", "known_error": "In our tests on 74 crystals, none a known magnet or with a U, 83 quadrupole couplings lay typically 10% from the measured ones, but small ones can be far off, and in four salts with nearly degenerate d orbitals Fe's Mössbauer splittings were mostly 1.6 to 3 times too large."}, "notes": ["The gradients are for atoms at rest. Vzz is the tensor's principal value of largest size. A coupling is the size of eQVzz/h, for the isotope's tabulated quadrupole moment Q (Stone, IAEA, INDC(NDS)-0833, 2021). A site's number counts its element's sites in the structure's order.", "Spin–orbit coupling is left out, which can move the gradients at and beside Hf and Sn. In our tests it moved some heavy elements' by next to nothing, and Bi's in Bi₂Se₃ by over half.", "The gradients are those of the magnetic state, whose order, uneven filling of the orbitals or slight distortion can give a site a gradient or an asymmetry that the structure's symmetry forbids. Where it makes a site's atoms differ, the largest is given. An NQR line leaves out the hyperfine field of that order, which would split it.", "The remaining notes are on the crystal's structure and ground state.", "r²SCAN can give a metal moments that are too large, or that the real one lacks, and can choose the wrong order."], "caution": "Some of these results are doubtful; see the notes after them.", "structure": {"cell": {"a": 4.31, "b": 13.885, "c": 4.11}, "sites": [["Hf", "2a", 0, 0, 0], ["Hf", "4i", 0, 0.3314, 0], ["Ti", "4j", 0, 0.1739, 0.5], ["Sn", "2c", 0.5, 0, 0.5]], "relaxed_in": "r²SCAN", "starting_structure": "a calculated one from the Alexandria database"}, "values": {"sites": {"Hf1": {"Vzz_1e21_V_per_m2": -31.9, "asymmetry": 0.01, "isotope": "177Hf", "quadrupole_coupling_size_MHz": 2596, "highest_NQR_line_MHz": 556}, "Hf2": {"Vzz_1e21_V_per_m2": 7.09, "asymmetry": 0.72, "isotope": "177Hf", "quadrupole_coupling_size_MHz": 578, "highest_NQR_line_MHz": 117}, "Ti": {"Vzz_1e21_V_per_m2": 2.02, "asymmetry": 0.64, "Vzz_axis": "along a", "isotope": "49Ti", "quadrupole_coupling_size_MHz": 12.1, "highest_NQR_line_MHz": 2.47}, "Sn": {"Vzz_1e21_V_per_m2": -5.18, "asymmetry": 0.88}}}, "ground_state": {"method": "r²SCAN", "program": "dft", "energy_above_hull_meV_per_atom": 50, "magnetic_order": "antiferromagnetic"}, "notes_on_the_results": {"notes": ["At Hf1, Hf2 and Sn, a coarser mesh of k-points may change the gradient by up to a quarter, or by 0.04 × 10²¹ V/m² where it is small.", "Where the asymmetry is near 1, Vzz's sign and axis say little."]}, "run_times": {"this_property": ["r²SCAN single point with electric field gradients, 2 runs (12 atoms, spin-polarised): 22 s (400 k-points) and 32 s (750 k-points) on 16 vCPUs (AMD EPYC)."]}}